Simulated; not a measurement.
{"formula": "K4Ge9O20", "space_group": "I4_1/a", "property": "band gap", "method": {"name": "HSE06, without phonons or spin–orbit coupling, but for the values that name the coupling", "program": "dft", "known_error": "In our tests on crystals other than halides to which it gave 4 to 6 eV, HSE06 missed 14 measured band gaps by 0.4 eV on average, nearly always too narrow, and 28 edges of absorption by as much, either way."}, "notes": ["HSE06's band edges were sought on its k-mesh, at points where the ground state's bands lie at or near their edges, and where its own levels pointed to a narrower gap. So a place that symmetry doesn't fix is usually taken from those bands, and is only rough.", "Coordinates of k are in the reciprocal axes of the conventional cell."], "values": {"band_gap_eV": 5.17, "gap_type": "indirect, but nearly direct", "valence_top_at": "near k = (1, 0, 0.33)", "conduction_bottom_at": "Γ", "least_direct_gap_eV": 5.19, "least_direct_gap_at": "Γ", "band_gap_with_spin_orbit_eV": 5.17}, "structure": {"origin_choice": 2, "cell": {"a": 15.777, "c": 7.542}, "sites": [["K", "16f", 0.0861, 0.0569, 0.1561], ["Ge", "4a", 0, 0.25, 0.125], ["Ge", "16f", 0.024, 0.342, 0.7586], ["Ge", "16f", 0.1409, 0.057, 0.683], ["O", "16f", 0.0212, 0.3283, 0.5062], ["O", "16f", 0.0284, 0.3391, 0.0013], ["O", "16f", 0.0375, 0.0571, 0.7628], ["O", "16f", 0.1272, 0.4009, 0.7513], ["O", "16f", 0.1731, 0.4539, 0.3768]], "relaxed_in": "r²SCAN", "starting_structure": "a calculated one from the Materials Project"}, "ground_state": {"method": "r²SCAN", "program": "dft", "energy_above_hull_meV_per_atom": 0, "band_gap_eV": 4.01, "magnetic_order": "none"}, "notes_on_the_results": {"notes": ["Spin–orbit coupling doesn't change the gap in r²SCAN on this structure, and so is taken not to change HSE06's."]}, "run_times": {"this_property": ["HSE06 single point with band energies (66 atoms, 3×3×3 k-mesh, bands at 1 k-point): 63 s on 32 vCPUs (AMD EPYC).", "r²SCAN+SOC single point with band energies (66 atoms, 3×3×3 k-mesh, with a search for the band edges over many further k-points): 56 s on 16 vCPUs (Intel Xeon).", "Together these used 49 vCPU-minutes.", "Of these, the runs added for a study of the band edges with spin–orbit coupling (methods run: r²SCAN+SOC) used 15 vCPU-minutes.", "A calculation may also rest on runs that weren't added for it."]}}